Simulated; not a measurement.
{"material": "amorphous Si₀.₉Ti₀.₁O₁.₇₁N₀.₁₉ on GaN", "family": "amorphous insulators on GaN and silicon carbide", "design": {"channel": "GaN", "host": "Si", "guest": "Ti", "share": 0.1, "nitrogen": 0.1}, "what": "one periodic stack of amorphous Si₀.₉Ti₀.₁O₁.₇₁N₀.₁₉ and GaN(0001), with two interfaces", "formula": "Ga120Ti4H18N128O79Si37", "method": "Quenched from the melt with the learned potential PET-MAD, and partly relaxed in r²SCAN with the channel's inner planes held. The barriers use this stack's line-up, HSE06 edges for the channel, and dielectric-dependent PBE0 edges for the vibrating glass. The channel is two mirrored halves, whose backs are capped with hydrogen and face each other across a gap.", "check_against_measurements": {"summary": "Barriers for holes were compared with 18 photoemission values from three groups, mostly of simple oxides on GaN. A change of insulator within one group's values was 0.63 eV off, against 1.03 eV for predicting no change, but among the metal oxides alone it was hardly better than predicting no change. Barriers for electrons failed the same check (1.6 eV off, no better than no change), and oxynitrides, the interface's own dipole and the other properties are unchecked.", "properties": {"barrier for holes": {"bar": "missed, with an error in a change of 0.63 eV, where 0.5 was allowed and predicting no change gives 1.03", "least_change_taken_as_resolved": "0.65 eV"}}, "failed": {"barrier for electrons": "an error in a change of 1.63 eV, against a bar of 0.50 and 1.60 for predicting no change"}}, "known_limit": "Against 12 measured cases on GaN and SiC, ten of this method's conduction edges were within about 0.8 eV, as often high as low. MgO's was about 3 eV too low, and that of an oxide of Al and Ti 1.5 eV too high. So a change in the barrier for electrons between insulators was no better than predicting none.", "caveats": ["By our own rule, a cell is partly crystallised if its cations' strongest Bragg peak is over half a perfect crystal's. Glassy ones have 0.15 to 0.4 of it, and some lie between.", "The hybrid's gaps of these glasses can miss those of real films by about 2 eV either way. Silica's is 9.9 eV against a measured 8.9 (Afanas'ev and Stesmans, 2000), and MgO's barriers on GaN are 2.3 eV for holes and 0.1 for electrons, against a measured 1.2 and 2.8 (Supardan and colleagues, 2019)."], "against_photoemission": "This very pair wasn't compared. In the check's SiO₂ on GaN, the barrier for holes is within 0.1 eV of the median of 2 series of measurements (whose values span 1.2 eV). Nitrogen moves the valence edge, and this design may miss by another amount.", "quench_ps": 13.8, "partly_crystallised": false, "strongest_bragg_peak_of_the_cations": 0.21, "barriers_ev": {"electrons": 2.929, "holes": 1.329}, "r2scan_gap_at_one_k_point_ev": 1.249, "largest_force_left_ev_angstrom": 0.024, "structure_from_learned_potential": {"lattice_angstrom": [[9.567, 5.524, 0.0], [-9.567, 5.524, 0.0], [0.0, 0.0, 47.448]], "sites_fractional": [["Ga", 0.0015, 0.5, 0.5906], ["Ga", 0.1679, 0.8293, 0.5931], ["Ga", 0.9929, 0.9991, 0.593], ["Ga", 0.1722, 0.3323, 0.5933], ["Ga", 0.3301, 0.6608, 0.5895], ["Ga", 0.3364, 0.1669, 0.5885], ["Ga", 0.5013, 0.4987, 0.5908], ["Ga", 0.6675, 0.8344, 0.5846], ["Ga", 0.4982, 0.9997, 0.5895], ["Ga", 0.6746, 0.3372, 0.5944], ["Ga", 0.837, 0.6672, 0.5903], ["Ga", 0.8249, 0.1631, 0.5942], ["N", 0.165, 0.6653, 0.5766], ["N", 0.3284, 0.9962, 0.5769], ["N", 0.1636, 0.162, 0.5783], ["N", 0.3345, 0.4968, 0.5769], ["N", 0.4984, 0.8307, 0.5776], ["N", 0.5079, 0.3346, 0.5776], ["N", 0.6681, 0.6671, 0.5779], ["N", 0.831, 0.0031, 0.5766], ["N", 0.6646, 0.1682, 0.578], ["N", 0.836, 0.4995, 0.577], ["N", 0.0034, 0.8371, 0.5793], ["N", 0.0001, 0.3295, 0.5808], ["Ga", 0.1656, 0.6667, 0.5362], ["Ga", 0.3316, 0.9989, 0.5362], ["Ga", 0.1657, 0.166, 0.537], ["Ga", 0.333, 0.4987, 0.5364], ["Ga", 0.4984, 0.833, 0.5357], ["Ga", 0.5024, 0.3336, 0.5367], ["Ga", 0.6667, 0.665, 0.5359], ["Ga", 0.835, 0.0025, 0.5358], ["Ga", 0.6672, 0.1682, 0.5371], ["Ga", 0.8332, 0.4989, 0.5365], ["Ga", 0.0016, 0.8348, 0.5375], ["Ga", 0.0003, 0.3326, 0.5379], ["N", 0.0, 0.5, 0.5231], ["N", 0.1667, 0.8333, 0.5231], ["N", 0.0, 0.0, 0.5231], ["N", 0.1667, 0.3333, 0.5231], ["N", 0.3333, 0.6667, 0.5231], ["N", 0.3333, 0.1667, 0.5231], ["N", 0.5, 0.5, 0.5231], ["N", 0.6667, 0.8333, 0.5231], ["N", 0.5, 0.0, 0.5231], ["N", 0.6667, 0.3333, 0.5231], ["N", 0.8333, 0.6667, 0.5231], ["N", 0.8333, 0.1667, 0.5231], ["Ga", 0.0, 0.5, 0.4819], ["Ga", 0.1667, 0.8333, 0.4819], ["Ga", 0.0, 0.0, 0.4819], ["Ga", 0.1667, 0.3333, 0.4819], ["Ga", 0.3333, 0.6667, 0.4819], ["Ga", 0.3333, 0.1667, 0.4819], ["Ga", 0.5, 0.5, 0.4819], ["Ga", 0.6667, 0.8333, 0.4819], ["Ga", 0.5, 0.0, 0.4819], ["Ga", 0.6667, 0.3333, 0.4819], ["Ga", 0.8333, 0.6667, 0.4819], ["Ga", 0.8333, 0.1667, 0.4819], ["N", 0.1667, 0.6667, 0.4684], ["N", 0.3333, 1.0, 0.4684], ["N", 0.1667, 0.1667, 0.4684], ["N", 0.3333, 0.5, 0.4684], ["N", 0.5, 0.8333, 0.4684], ["N", 0.5, 0.3333, 0.4684], ["N", 0.6667, 0.6667, 0.4684], ["N", 0.8333, 1.0, 0.4684], ["N", 0.6667, 0.1667, 0.4684], ["N", 0.8333, 0.5, 0.4684], ["N", 0.0, 0.8333, 0.4684], ["N", 1.0, 0.3333, 0.4684], ["Ga", 0.1667, 0.6667, 0.4271], ["Ga", 0.3333, 1.0, 0.4271], ["Ga", 0.1667, 0.1667, 0.4271], ["Ga", 0.3333, 0.5, 0.4271], ["Ga", 0.5, 0.8333, 0.4271], ["Ga", 0.5, 0.3333, 0.4271], ["Ga", 0.6667, 0.6667, 0.4271], ["Ga", 0.8333, 1.0, 0.4271], ["Ga", 0.6667, 0.1667, 0.4271], ["Ga", 0.8333, 0.5, 0.4271], ["Ga", 0.0, 0.8333, 0.4271], ["Ga", 1.0, 0.3333, 0.4271], ["N", 0.0, 0.5, 0.4136], ["N", 0.1667, 0.8333, 0.4136], ["N", 0.0, 0.0, 0.4136], ["N", 0.1667, 0.3333, 0.4136], ["N", 0.3333, 0.6667, 0.4136], ["N", 0.3333, 0.1667, 0.4136], ["N", 0.5, 0.5, 0.4136], ["N", 0.6667, 0.8333, 0.4136], ["N", 0.5, 0.0, 0.4136], ["N", 0.6667, 0.3333, 0.4136], ["N", 0.8333, 0.6667, 0.4136], ["N", 0.8333, 0.1667, 0.4136], ["Ga", 0.0, 0.5, 0.3724], ["Ga", 0.1667, 0.8333, 0.3724], ["Ga", 0.0, 0.0, 0.3724], ["Ga", 0.1667, 0.3333, 0.3724], ["Ga", 0.3333, 0.6667, 0.3724], ["Ga", 0.3333, 0.1667, 0.3724], ["Ga", 0.5, 0.5, 0.3724], ["Ga", 0.6667, 0.8333, 0.3724], ["Ga", 0.5, 0.0, 0.3724], ["Ga", 0.6667, 0.3333, 0.3724], ["Ga", 0.8333, 0.6667, 0.3724], ["Ga", 0.8333, 0.1667, 0.3724], ["N", 0.1667, 0.6667, 0.3589], ["N", 0.3333, 1.0, 0.3589], ["N", 0.1667, 0.1667, 0.3589], ["N", 0.3333, 0.5, 0.3589], ["N", 0.5, 0.8333, 0.3589], ["N", 0.5, 0.3333, 0.3589], ["N", 0.6667, 0.6667, 0.3589], ["N", 0.8333, 1.0, 0.3589], ["N", 0.6667, 0.1667, 0.3589], ["N", 0.8333, 0.5, 0.3589], ["N", 0.0, 0.8333, 0.3589], ["N", 1.0, 0.3333, 0.3589], ["H", 0.3333, 1.0, 0.3374], ["H", 0.1667, 0.1667, 0.3374], ["H", 0.3333, 0.5, 0.3374], ["H", 0.5, 0.8333, 0.3374], ["H", 0.6667, 0.6667, 0.3374], ["H", 0.6667, 0.1667, 0.3374], ["H", 0.8333, 0.5, 0.3374], ["H", 0.0, 0.8333, 0.3374], ["H", 1.0, 0.3333, 0.3374], ["Ga", 0.0039, 0.5041, 0.0021], ["Ga", 0.1739, 0.841, 0.0001], ["Ga", 0.9928, 0.0125, 0.0013], ["Ga", 0.1662, 0.3397, 0.0011], ["Ga", 0.3327, 0.6701, 0.0017], ["Ga", 0.3322, 0.17, 0.0027], ["Ga", 0.5015, 0.5057, 0.0013], ["Ga", 0.6634, 0.8313, 0.0005], ["Ga", 0.5181, 0.0103, 0.9995], ["Ga", 0.6742, 0.3396, 0.9999], ["Ga", 0.835, 0.6704, 0.9939], ["Ga", 0.832, 0.1594, 0.9999], ["N", 0.17, 0.676, 0.0147], ["N", 0.344, 0.0081, 0.013], ["N", 0.1659, 0.1707, 0.0141], ["N", 0.3337, 0.5029, 0.0148], ["N", 0.5, 0.8366, 0.0139], ["N", 0.5012, 0.3361, 0.0123], ["N", 0.6722, 0.667, 0.0136], ["N", 0.8244, 0.9942, 0.0158], ["N", 0.6751, 0.1769, 0.0147], ["N", 0.8383, 0.5107, 0.0123], ["N", 0.0009, 0.8417, 0.0095], ["N", 0.9974, 0.3322, 0.0141], ["Ga", 0.1676, 0.668, 0.0553], ["Ga", 0.3354, 0.0005, 0.0547], ["Ga", 0.1662, 0.1672, 0.0554], ["Ga", 0.3336, 0.5004, 0.0553], ["Ga", 0.5006, 0.834, 0.0548], ["Ga", 0.501, 0.3342, 0.0546], ["Ga", 0.6688, 0.6673, 0.0543], ["Ga", 0.8316, 0.9992, 0.0558], ["Ga", 0.668, 0.1678, 0.0551], ["Ga", 0.834, 0.5025, 0.054], ["Ga", 0.9987, 0.8331, 0.0533], ["Ga", 0.9991, 0.3325, 0.0549], ["N", 0.0, 0.5, 0.0682], ["N", 0.1667, 0.8333, 0.0682], ["N", 0.0, 0.0, 0.0682], ["N", 0.1667, 0.3333, 0.0682], ["N", 0.3333, 0.6667, 0.0682], ["N", 0.3333, 0.1667, 0.0682], ["N", 0.5, 0.5, 0.0682], ["N", 0.6667, 0.8333, 0.0682], ["N", 0.5, 0.0, 0.0682], ["N", 0.6667, 0.3333, 0.0682], ["N", 0.8333, 0.6667, 0.0682], ["N", 0.8333, 0.1667, 0.0682], ["Ga", 0.0, 0.5, 0.1095], ["Ga", 0.1667, 0.8333, 0.1095], ["Ga", 0.0, 0.0, 0.1095], ["Ga", 0.1667, 0.3333, 0.1095], ["Ga", 0.3333, 0.6667, 0.1095], ["Ga", 0.3333, 0.1667, 0.1095], ["Ga", 0.5, 0.5, 0.1095], ["Ga", 0.6667, 0.8333, 0.1095], ["Ga", 0.5, 0.0, 0.1095], ["Ga", 0.6667, 0.3333, 0.1095], ["Ga", 0.8333, 0.6667, 0.1095], ["Ga", 0.8333, 0.1667, 0.1095], ["N", 0.1667, 0.6667, 0.123], ["N", 0.3333, 1.0, 0.123], ["N", 0.1667, 0.1667, 0.123], ["N", 0.3333, 0.5, 0.123], ["N", 0.5, 0.8333, 0.123], ["N", 0.5, 0.3333, 0.123], ["N", 0.6667, 0.6667, 0.123], ["N", 0.8333, 1.0, 0.123], ["N", 0.6667, 0.1667, 0.123], ["N", 0.8333, 0.5, 0.123], ["N", 0.0, 0.8333, 0.123], ["N", 1.0, 0.3333, 0.123], ["Ga", 0.1667, 0.6667, 0.1642], ["Ga", 0.3333, 1.0, 0.1642], ["Ga", 0.1667, 0.1667, 0.1642], ["Ga", 0.3333, 0.5, 0.1642], ["Ga", 0.5, 0.8333, 0.1642], ["Ga", 0.5, 0.3333, 0.1642], ["Ga", 0.6667, 0.6667, 0.1642], ["Ga", 0.8333, 1.0, 0.1642], ["Ga", 0.6667, 0.1667, 0.1642], ["Ga", 0.8333, 0.5, 0.1642], ["Ga", 0.0, 0.8333, 0.1642], ["Ga", 1.0, 0.3333, 0.1642], ["N", 0.0, 0.5, 0.1777], ["N", 0.1667, 0.8333, 0.1777], ["N", 0.0, 0.0, 0.1777], ["N", 0.1667, 0.3333, 0.1777], ["N", 0.3333, 0.6667, 0.1777], ["N", 0.3333, 0.1667, 0.1777], ["N", 0.5, 0.5, 0.1777], ["N", 0.6667, 0.8333, 0.1777], ["N", 0.5, 0.0, 0.1777], ["N", 0.6667, 0.3333, 0.1777], ["N", 0.8333, 0.6667, 0.1777], ["N", 0.8333, 0.1667, 0.1777], ["Ga", 0.0, 0.5, 0.2189], ["Ga", 0.1667, 0.8333, 0.2189], ["Ga", 0.0, 0.0, 0.2189], ["Ga", 0.1667, 0.3333, 0.2189], ["Ga", 0.3333, 0.6667, 0.2189], ["Ga", 0.3333, 0.1667, 0.2189], ["Ga", 0.5, 0.5, 0.2189], ["Ga", 0.6667, 0.8333, 0.2189], ["Ga", 0.5, 0.0, 0.2189], ["Ga", 0.6667, 0.3333, 0.2189], ["Ga", 0.8333, 0.6667, 0.2189], ["Ga", 0.8333, 0.1667, 0.2189], ["N", 0.1667, 0.6667, 0.2324], ["N", 0.3333, 1.0, 0.2324], ["N", 0.1667, 0.1667, 0.2324], ["N", 0.3333, 0.5, 0.2324], ["N", 0.5, 0.8333, 0.2324], ["N", 0.5, 0.3333, 0.2324], ["N", 0.6667, 0.6667, 0.2324], ["N", 0.8333, 1.0, 0.2324], ["N", 0.6667, 0.1667, 0.2324], ["N", 0.8333, 0.5, 0.2324], ["N", 0.0, 0.8333, 0.2324], ["N", 1.0, 0.3333, 0.2324], ["H", 0.3333, 1.0, 0.2539], ["H", 0.1667, 0.1667, 0.2539], ["H", 0.3333, 0.5, 0.2539], ["H", 0.5, 0.8333, 0.2539], ["H", 0.6667, 0.6667, 0.2539], ["H", 0.6667, 0.1667, 0.2539], ["H", 0.8333, 0.5, 0.2539], ["H", 0.0, 0.8333, 0.2539], ["H", 1.0, 0.3333, 0.2539], ["O", 0.5977, 0.2478, 0.8288], ["Si", 0.5495, 0.7825, 0.897], ["O", 0.6785, 0.8387, 0.7153], ["Si", 0.5534, 0.1138, 0.7055], ["Ti", 0.5185, 0.4606, 0.897], ["Si", 0.1582, 0.889, 0.8925], ["Si", 0.8595, 0.5281, 0.6436], ["O", 0.5508, 0.2432, 0.7212], ["O", 0.2116, 0.3131, 0.6301], ["O", 0.289, 0.6262, 0.6265], ["Si", 0.8438, 0.1574, 0.7009], ["O", 0.6127, 0.4397, 0.8621], ["O", 0.0743, 0.5181, 0.9675], ["O", 0.4048, 0.4663, 0.8703], ["O", 0.195, 0.5194, 0.9205], ["Si", 0.7625, 0.2855, 0.8378], ["Si", 0.733, 0.2248, 0.6534], ["Si", 0.2179, 0.1361, 0.8603], ["N", 0.5695, 0.1465, 0.6701], ["O", 0.4205, 0.3607, 0.8228], ["O", 0.3458, 0.3604, 0.9194], ["N", 0.561, 0.6478, 0.915], ["O", 0.8929, 0.1058, 0.7301], ["Si", 0.4437, 0.2496, 0.7439], ["O", 0.2286, 0.8113, 0.8766], ["O", 0.8913, 0.0792, 0.6782], ["O", 0.5197, 0.5311, 0.9623], ["O", 0.5328, 0.8766, 0.9215], ["O", 0.2275, 0.4176, 0.6981], ["O", 0.0601, 0.618, 0.743], ["Si", 0.6534, 0.0211, 0.935], ["O", 0.2369, 0.9989, 0.6715], ["O", 0.327, 0.0924, 0.753], ["Si", 0.8933, 0.646, 0.9221], ["Si", 0.33, 0.6403, 0.8076], ["O", 0.6479, 0.1523, 0.9206], ["O", 0.9566, 0.542, 0.9226], ["O", 0.1231, 0.9788, 0.87], ["O", 0.6837, 0.9457, 0.8212], ["O", 0.7085, 0.5108, 0.8037], ["O", 0.7027, 0.3412, 0.9621], ["Si", 0.3101, 0.3905, 0.8414], ["Si", 0.2971, 0.0223, 0.9467], ["O", 0.3705, 0.1942, 0.6281], ["Si", 0.2282, 0.2507, 0.9402], ["N", 0.744, 0.36, 0.6332], ["O", 0.3828, 0.183, 0.8619], ["O", 0.4909, 0.4738, 0.6287], ["Si", 0.3596, 0.3345, 0.6408], ["Ti", 0.3956, 0.0608, 0.6508], ["Si", 0.1178, 0.9767, 0.694], ["O", 0.4037, 0.9756, 0.7127], ["O", 0.6801, 0.8598, 0.6576], ["O", 0.6985, 0.6593, 0.6844], ["O", 0.7556, 0.7717, 0.7991], ["O", 0.9251, 0.9808, 0.629], ["N", 0.8068, 0.6591, 0.9512], ["N", 0.1661, 0.2405, 0.8502], ["O", 0.3719, 0.3195, 0.6742], ["Si", 0.0441, 0.4741, 0.9353], ["Ti", 0.3514, 0.5431, 0.9388], ["O", 0.4919, 0.7167, 0.7978], ["O", 0.9353, 0.703, 0.7811], ["Si", 0.7266, 0.9768, 0.7348], ["O", 0.8367, 0.6425, 0.6277], ["O", 0.215, 0.8764, 0.9622], ["O", 0.2756, 0.0096, 0.9133], ["Si", 0.8213, 0.0083, 0.6483], ["O", 0.8024, 0.0369, 0.9257], ["Si", 0.8273, 0.6775, 0.8077], ["Si", 0.2733, 0.2982, 0.7013], ["Si", 0.7946, 0.5491, 0.8617], ["Si", 0.2886, 0.9508, 0.7367], ["O", 0.2871, 0.8386, 0.7585], ["O", 0.4513, 0.9798, 0.6264], ["O", 0.5275, 0.3109, 0.7724], ["O", 0.8651, 0.6749, 0.726], ["O", 0.8082, 0.4533, 0.7558], ["O", 0.0235, 0.7955, 0.9115], ["Si", 0.8547, 0.6935, 0.6925], ["Si", 0.2974, 0.5885, 0.6954], ["O", 0.7824, 0.5892, 0.8954], ["O", 0.4029, 0.7123, 0.8794], ["O", 0.9509, 0.3047, 0.9325], ["O", 0.3667, 0.6622, 0.9639], ["O", 0.2046, 0.6349, 0.6757], ["O", 0.458, 0.6603, 0.6846], ["Si", 0.656, 0.6697, 0.9476], ["O", 0.8195, 0.3145, 0.8061], ["O", 0.7527, 0.1536, 0.8548], ["O", 0.9563, 0.1344, 0.9718], ["O", 0.2995, 0.7349, 0.8295], ["O", 0.6725, 0.8878, 0.8754], ["O", 0.25, 0.1369, 0.9593], ["O", 0.4606, 0.1198, 0.9552], ["O", 0.8447, 0.2813, 0.6811], ["Si", 0.6271, 0.7564, 0.6852], ["O", 0.1808, 0.7982, 0.6316], ["O", 0.6454, 0.0308, 0.9692], ["O", 0.5619, 0.3381, 0.9164], ["N", 0.6775, 0.0786, 0.716], ["O", 0.299, 0.6457, 0.7268], ["O", 0.2823, 0.4967, 0.824], ["O", 0.8832, 0.5784, 0.6763], ["Si", 0.5992, 0.2479, 0.9375], ["O", 0.4922, 0.9533, 0.8557], ["Si", 0.504, 0.3072, 0.8419], ["Si", 0.1815, 0.6589, 0.6426], ["Si", 0.3519, 0.8021, 0.8602], ["O", 0.6854, 0.9254, 0.7668], ["O", 0.1409, 0.9032, 0.7218], ["Si", 0.6556, 0.8368, 0.7959], ["Ti", 0.703, 0.3689, 0.7856], ["O", 0.0142, 0.5363, 0.6326], ["O", 0.9625, 0.8571, 0.6842], ["O", 0.1476, 0.1349, 0.7014], ["O", 0.367, 0.3277, 0.7297], ["O", 0.831, 0.4214, 0.8585], ["O", 0.0817, 0.1587, 0.924], ["Si", 0.9193, 0.6188, 0.7517], ["Si", 0.2185, 0.6729, 0.752], ["N", 0.7743, 0.1201, 0.6326], ["Si", 0.6531, 0.986, 0.8516], ["Si", 0.9468, 0.1593, 0.9377], ["O", 0.2307, 0.6018, 0.7806], ["N", 0.8735, 0.6858, 0.8413], ["O", 0.6867, 0.8115, 0.9629], ["O", 0.2285, 0.3632, 0.9628]]}, "structure_after_r2scan": {"lattice_angstrom": [[9.567, 5.524, 0.0], [-9.567, 5.524, 0.0], [0.0, 0.0, 47.448]], "sites_fractional": [["Ga", 0.0007, 0.4978, 0.5908], ["Ga", 0.1679, 0.8266, 0.5933], ["Ga", 0.9911, 0.9959, 0.5929], ["Ga", 0.1715, 0.3299, 0.5934], ["Ga", 0.3296, 0.6583, 0.5898], ["Ga", 0.3356, 0.1643, 0.5887], ["Ga", 0.5004, 0.4959, 0.5913], ["Ga", 0.6684, 0.8333, 0.5857], ["Ga", 0.4978, 0.9977, 0.5897], ["Ga", 0.6741, 0.3341, 0.5943], ["Ga", 0.836, 0.6647, 0.5906], ["Ga", 0.8234, 0.1595, 0.5943], ["N", 0.1645, 0.6629, 0.5766], ["N", 0.3277, 0.9941, 0.577], ["N", 0.1627, 0.1594, 0.5784], ["N", 0.3341, 0.4946, 0.577], ["N", 0.4981, 0.8286, 0.5779], ["N", 0.507, 0.3324, 0.5776], ["N", 0.6673, 0.665, 0.5782], ["N", 0.8309, 0.0016, 0.5763], ["N", 0.6642, 0.1659, 0.5779], ["N", 0.8355, 0.4972, 0.577], ["N", 0.0028, 0.8343, 0.5793], ["N", 0.9995, 0.3275, 0.5809], ["Ga", 0.1656, 0.6665, 0.5363], ["Ga", 0.3315, 0.9987, 0.5364], ["Ga", 0.1655, 0.1656, 0.5372], ["Ga", 0.333, 0.4985, 0.5366], ["Ga", 0.4987, 0.8328, 0.536], ["Ga", 0.5024, 0.3334, 0.5369], ["Ga", 0.6666, 0.665, 0.5363], ["Ga", 0.8346, 0.0022, 0.5358], ["Ga", 0.6671, 0.168, 0.5372], ["Ga", 0.8332, 0.4986, 0.5366], ["Ga", 0.0016, 0.8344, 0.5377], ["Ga", 0.0001, 0.3323, 0.5381], ["N", 0.0, 0.5, 0.5231], ["N", 0.1667, 0.8333, 0.5231], ["N", 0.0, 0.0, 0.5231], ["N", 0.1667, 0.3333, 0.5231], ["N", 0.3333, 0.6667, 0.5231], ["N", 0.3333, 0.1667, 0.5231], ["N", 0.5, 0.5, 0.5231], ["N", 0.6667, 0.8333, 0.5231], ["N", 0.5, 0.0, 0.5231], ["N", 0.6667, 0.3333, 0.5231], ["N", 0.8333, 0.6667, 0.5231], ["N", 0.8333, 0.1667, 0.5231], ["Ga", 0.0, 0.5, 0.4819], ["Ga", 0.1667, 0.8333, 0.4819], ["Ga", 0.0, 0.0, 0.4819], ["Ga", 0.1667, 0.3333, 0.4819], ["Ga", 0.3333, 0.6667, 0.4819], ["Ga", 0.3333, 0.1667, 0.4819], ["Ga", 0.5, 0.5, 0.4819], ["Ga", 0.6667, 0.8333, 0.4819], ["Ga", 0.5, 0.0, 0.4819], ["Ga", 0.6667, 0.3333, 0.4819], ["Ga", 0.8333, 0.6667, 0.4819], ["Ga", 0.8333, 0.1667, 0.4819], ["N", 0.1667, 0.6667, 0.4684], ["N", 0.3333, 1.0, 0.4684], ["N", 0.1667, 0.1667, 0.4684], ["N", 0.3333, 0.5, 0.4684], ["N", 0.5, 0.8333, 0.4684], ["N", 0.5, 0.3333, 0.4684], ["N", 0.6667, 0.6667, 0.4684], ["N", 0.8333, 1.0, 0.4684], ["N", 0.6667, 0.1667, 0.4684], ["N", 0.8333, 0.5, 0.4684], ["N", 0.0, 0.8333, 0.4684], ["N", 1.0, 0.3333, 0.4684], ["Ga", 0.1667, 0.6667, 0.4271], ["Ga", 0.3333, 1.0, 0.4271], ["Ga", 0.1667, 0.1667, 0.4271], ["Ga", 0.3333, 0.5, 0.4271], ["Ga", 0.5, 0.8333, 0.4271], ["Ga", 0.5, 0.3333, 0.4271], ["Ga", 0.6667, 0.6667, 0.4271], ["Ga", 0.8333, 1.0, 0.4271], ["Ga", 0.6667, 0.1667, 0.4271], ["Ga", 0.8333, 0.5, 0.4271], ["Ga", 0.0, 0.8333, 0.4271], ["Ga", 1.0, 0.3333, 0.4271], ["N", 0.0, 0.5, 0.4136], ["N", 0.1667, 0.8333, 0.4136], ["N", 0.0, 0.0, 0.4136], ["N", 0.1667, 0.3333, 0.4136], ["N", 0.3333, 0.6667, 0.4136], ["N", 0.3333, 0.1667, 0.4136], ["N", 0.5, 0.5, 0.4136], ["N", 0.6667, 0.8333, 0.4136], ["N", 0.5, 0.0, 0.4136], ["N", 0.6667, 0.3333, 0.4136], ["N", 0.8333, 0.6667, 0.4136], ["N", 0.8333, 0.1667, 0.4136], ["Ga", 0.0, 0.5, 0.3724], ["Ga", 0.1667, 0.8333, 0.3724], ["Ga", 0.0, 0.0, 0.3724], ["Ga", 0.1667, 0.3333, 0.3724], ["Ga", 0.3333, 0.6667, 0.3724], ["Ga", 0.3333, 0.1667, 0.3724], ["Ga", 0.5, 0.5, 0.3724], ["Ga", 0.6667, 0.8333, 0.3724], ["Ga", 0.5, 0.0, 0.3724], ["Ga", 0.6667, 0.3333, 0.3724], ["Ga", 0.8333, 0.6667, 0.3724], ["Ga", 0.8333, 0.1667, 0.3724], ["N", 0.1667, 0.6667, 0.3589], ["N", 0.3333, 1.0, 0.3589], ["N", 0.1667, 0.1667, 0.3589], ["N", 0.3333, 0.5, 0.3589], ["N", 0.5, 0.8333, 0.3589], ["N", 0.5, 0.3333, 0.3589], ["N", 0.6667, 0.6667, 0.3589], ["N", 0.8333, 1.0, 0.3589], ["N", 0.6667, 0.1667, 0.3589], ["N", 0.8333, 0.5, 0.3589], ["N", 0.0, 0.8333, 0.3589], ["N", 1.0, 0.3333, 0.3589], ["H", 0.3333, 1.0, 0.3374], ["H", 0.1667, 0.1667, 0.3374], ["H", 0.3333, 0.5, 0.3374], ["H", 0.5, 0.8333, 0.3374], ["H", 0.6667, 0.6667, 0.3374], ["H", 0.6667, 0.1667, 0.3374], ["H", 0.8333, 0.5, 0.3374], ["H", 0.0, 0.8333, 0.3374], ["H", 1.0, 0.3333, 0.3374], ["Ga", 0.003, 0.5033, 0.0017], ["Ga", 0.1715, 0.8386, 0.9999], ["Ga", 0.9925, 0.0102, 0.001], ["Ga", 0.1665, 0.337, 0.0012], ["Ga", 0.3329, 0.6698, 0.0014], ["Ga", 0.3319, 0.1688, 0.0026], ["Ga", 0.5001, 0.5048, 0.0012], ["Ga", 0.665, 0.8306, 0.0005], ["Ga", 0.5194, 0.0108, 0.9991], ["Ga", 0.672, 0.3379, 0.9998], ["Ga", 0.8326, 0.6671, 0.9937], ["Ga", 0.8282, 0.1547, 0.9989], ["N", 0.1698, 0.6744, 0.0147], ["N", 0.3435, 0.0066, 0.0126], ["N", 0.1664, 0.169, 0.0142], ["N", 0.333, 0.5027, 0.0148], ["N", 0.5009, 0.8369, 0.0134], ["N", 0.5002, 0.3354, 0.0124], ["N", 0.6714, 0.6656, 0.0136], ["N", 0.8247, 0.9938, 0.016], ["N", 0.6739, 0.1762, 0.0148], ["N", 0.8366, 0.5083, 0.0123], ["N", 0.9989, 0.839, 0.0098], ["N", 0.9964, 0.3304, 0.013], ["Ga", 0.1676, 0.668, 0.0552], ["Ga", 0.3355, 0.0003, 0.0544], ["Ga", 0.1662, 0.167, 0.0554], ["Ga", 0.3335, 0.5006, 0.0553], ["Ga", 0.5006, 0.8342, 0.0545], ["Ga", 0.5009, 0.3342, 0.0545], ["Ga", 0.6688, 0.6671, 0.0543], ["Ga", 0.8316, 0.9993, 0.0558], ["Ga", 0.6678, 0.1678, 0.055], ["Ga", 0.8336, 0.5022, 0.0538], ["Ga", 0.9981, 0.8328, 0.0531], ["Ga", 0.9986, 0.3321, 0.0544], ["N", 0.0, 0.5, 0.0682], ["N", 0.1667, 0.8333, 0.0682], ["N", 0.0, 0.0, 0.0682], ["N", 0.1667, 0.3333, 0.0682], ["N", 0.3333, 0.6667, 0.0682], ["N", 0.3333, 0.1667, 0.0682], ["N", 0.5, 0.5, 0.0682], ["N", 0.6667, 0.8333, 0.0682], ["N", 0.5, 0.0, 0.0682], ["N", 0.6667, 0.3333, 0.0682], ["N", 0.8333, 0.6667, 0.0682], ["N", 0.8333, 0.1667, 0.0682], ["Ga", 0.0, 0.5, 0.1095], ["Ga", 0.1667, 0.8333, 0.1095], ["Ga", 0.0, 0.0, 0.1095], ["Ga", 0.1667, 0.3333, 0.1095], ["Ga", 0.3333, 0.6667, 0.1095], ["Ga", 0.3333, 0.1667, 0.1095], ["Ga", 0.5, 0.5, 0.1095], ["Ga", 0.6667, 0.8333, 0.1095], ["Ga", 0.5, 0.0, 0.1095], ["Ga", 0.6667, 0.3333, 0.1095], ["Ga", 0.8333, 0.6667, 0.1095], ["Ga", 0.8333, 0.1667, 0.1095], ["N", 0.1667, 0.6667, 0.123], ["N", 0.3333, 1.0, 0.123], ["N", 0.1667, 0.1667, 0.123], ["N", 0.3333, 0.5, 0.123], ["N", 0.5, 0.8333, 0.123], ["N", 0.5, 0.3333, 0.123], ["N", 0.6667, 0.6667, 0.123], ["N", 0.8333, 1.0, 0.123], ["N", 0.6667, 0.1667, 0.123], ["N", 0.8333, 0.5, 0.123], ["N", 0.0, 0.8333, 0.123], ["N", 1.0, 0.3333, 0.123], ["Ga", 0.1667, 0.6667, 0.1642], ["Ga", 0.3333, 1.0, 0.1642], ["Ga", 0.1667, 0.1667, 0.1642], ["Ga", 0.3333, 0.5, 0.1642], ["Ga", 0.5, 0.8333, 0.1642], ["Ga", 0.5, 0.3333, 0.1642], ["Ga", 0.6667, 0.6667, 0.1642], ["Ga", 0.8333, 1.0, 0.1642], ["Ga", 0.6667, 0.1667, 0.1642], ["Ga", 0.8333, 0.5, 0.1642], ["Ga", 0.0, 0.8333, 0.1642], ["Ga", 1.0, 0.3333, 0.1642], ["N", 0.0, 0.5, 0.1777], ["N", 0.1667, 0.8333, 0.1777], ["N", 0.0, 0.0, 0.1777], ["N", 0.1667, 0.3333, 0.1777], ["N", 0.3333, 0.6667, 0.1777], ["N", 0.3333, 0.1667, 0.1777], ["N", 0.5, 0.5, 0.1777], ["N", 0.6667, 0.8333, 0.1777], ["N", 0.5, 0.0, 0.1777], ["N", 0.6667, 0.3333, 0.1777], ["N", 0.8333, 0.6667, 0.1777], ["N", 0.8333, 0.1667, 0.1777], ["Ga", 0.0, 0.5, 0.2189], ["Ga", 0.1667, 0.8333, 0.2189], ["Ga", 0.0, 0.0, 0.2189], ["Ga", 0.1667, 0.3333, 0.2189], ["Ga", 0.3333, 0.6667, 0.2189], ["Ga", 0.3333, 0.1667, 0.2189], ["Ga", 0.5, 0.5, 0.2189], ["Ga", 0.6667, 0.8333, 0.2189], ["Ga", 0.5, 0.0, 0.2189], ["Ga", 0.6667, 0.3333, 0.2189], ["Ga", 0.8333, 0.6667, 0.2189], ["Ga", 0.8333, 0.1667, 0.2189], ["N", 0.1667, 0.6667, 0.2324], ["N", 0.3333, 1.0, 0.2324], ["N", 0.1667, 0.1667, 0.2324], ["N", 0.3333, 0.5, 0.2324], ["N", 0.5, 0.8333, 0.2324], ["N", 0.5, 0.3333, 0.2324], ["N", 0.6667, 0.6667, 0.2324], ["N", 0.8333, 1.0, 0.2324], ["N", 0.6667, 0.1667, 0.2324], ["N", 0.8333, 0.5, 0.2324], ["N", 0.0, 0.8333, 0.2324], ["N", 1.0, 0.3333, 0.2324], ["H", 0.3333, 1.0, 0.2539], ["H", 0.1667, 0.1667, 0.2539], ["H", 0.3333, 0.5, 0.2539], ["H", 0.5, 0.8333, 0.2539], ["H", 0.6667, 0.6667, 0.2539], ["H", 0.6667, 0.1667, 0.2539], ["H", 0.8333, 0.5, 0.2539], ["H", 0.0, 0.8333, 0.2539], ["H", 1.0, 0.3333, 0.2539], ["O", 0.5875, 0.2348, 0.8292], ["Si", 0.5494, 0.7831, 0.8977], ["O", 0.6743, 0.8284, 0.7156], ["Si", 0.5472, 0.1041, 0.7053], ["Ti", 0.5204, 0.4595, 0.8968], ["Si", 0.1452, 0.8801, 0.8921], ["Si", 0.8563, 0.5216, 0.6438], ["O", 0.5436, 0.2304, 0.722], ["O", 0.208, 0.3069, 0.6302], ["O", 0.2851, 0.6194, 0.6265], ["Si", 0.8368, 0.1457, 0.7003], ["O", 0.6014, 0.4244, 0.862], ["O", 0.06, 0.5347, 0.966], ["O", 0.4058, 0.4666, 0.8706], ["O", 0.1849, 0.5145, 0.9207], ["Si", 0.7542, 0.2772, 0.8374], ["Si", 0.7278, 0.2171, 0.6533], ["Si", 0.2043, 0.1261, 0.8607], ["N", 0.5653, 0.1412, 0.6701], ["O", 0.4094, 0.3487, 0.8236], ["O", 0.3485, 0.3687, 0.92], ["N", 0.5591, 0.6481, 0.9154], ["O", 0.8867, 0.0971, 0.7296], ["Si", 0.4336, 0.2354, 0.7442], ["O", 0.2227, 0.8088, 0.8766], ["O", 0.8856, 0.0687, 0.6775], ["O", 0.5148, 0.5316, 0.9626], ["O", 0.5404, 0.8818, 0.9224], ["O", 0.2195, 0.4055, 0.6978], ["O", 0.0472, 0.6062, 0.7436], ["Si", 0.6653, 0.0261, 0.9349], ["O", 0.2254, 0.9927, 0.67], ["O", 0.314, 0.0775, 0.7515], ["Si", 0.8799, 0.6309, 0.9214], ["Si", 0.3214, 0.6329, 0.808], ["O", 0.6608, 0.1572, 0.9202], ["O", 0.9362, 0.5202, 0.9199], ["O", 0.1063, 0.9681, 0.8699], ["O", 0.6696, 0.9349, 0.8209], ["O", 0.6949, 0.5009, 0.8034], ["O", 0.6882, 0.3343, 0.9619], ["Si", 0.305, 0.3855, 0.8425], ["Si", 0.2927, 0.0175, 0.946], ["O", 0.3687, 0.1896, 0.6281], ["Si", 0.2349, 0.2554, 0.9406], ["N", 0.7421, 0.3538, 0.6331], ["O", 0.3677, 0.1649, 0.8613], ["O", 0.4867, 0.468, 0.6291], ["Si", 0.3556, 0.3276, 0.6411], ["Ti", 0.3907, 0.055, 0.6513], ["Si", 0.1084, 0.9665, 0.6932], ["O", 0.3948, 0.9657, 0.7109], ["O", 0.6697, 0.8495, 0.6579], ["O", 0.6893, 0.6477, 0.684], ["O", 0.7431, 0.7617, 0.7987], ["O", 0.9101, 0.9646, 0.628], ["N", 0.7996, 0.6504, 0.9509], ["N", 0.1608, 0.2389, 0.8526], ["O", 0.3655, 0.3088, 0.6744], ["Si", 0.0335, 0.4694, 0.9353], ["Ti", 0.3457, 0.5446, 0.9379], ["O", 0.4803, 0.7085, 0.7964], ["O", 0.923, 0.6927, 0.7812], ["Si", 0.721, 0.9678, 0.7346], ["O", 0.8346, 0.6364, 0.6278], ["O", 0.2024, 0.875, 0.9621], ["O", 0.258, 0.0037, 0.9131], ["Si", 0.8112, 0.9964, 0.6481], ["O", 0.8113, 0.0363, 0.925], ["Si", 0.8142, 0.6675, 0.8077], ["Si", 0.2661, 0.287, 0.7015], ["Si", 0.7815, 0.5375, 0.8611], ["Si", 0.2795, 0.9375, 0.7352], ["O", 0.2795, 0.8272, 0.7572], ["O", 0.4479, 0.9791, 0.6262], ["O", 0.5117, 0.2897, 0.7735], ["O", 0.8566, 0.6687, 0.726], ["O", 0.7921, 0.4448, 0.7552], ["O", 0.0114, 0.7782, 0.9104], ["Si", 0.8464, 0.6847, 0.6924], ["Si", 0.2884, 0.5764, 0.696], ["O", 0.7642, 0.576, 0.8953], ["O", 0.3983, 0.7126, 0.8818], ["O", 0.9527, 0.2994, 0.9369], ["O", 0.359, 0.6619, 0.9633], ["O", 0.1986, 0.6252, 0.6759], ["O", 0.4499, 0.6513, 0.6856], ["Si", 0.6521, 0.6674, 0.9477], ["O", 0.8094, 0.3073, 0.8056], ["O", 0.7494, 0.1472, 0.8541], ["O", 0.9626, 0.122, 0.9718], ["O", 0.2973, 0.7288, 0.8307], ["O", 0.6691, 0.8836, 0.8752], ["O", 0.266, 0.1464, 0.9593], ["O", 0.4586, 0.0982, 0.9527], ["O", 0.8406, 0.2715, 0.6808], ["Si", 0.6192, 0.7459, 0.6856], ["O", 0.1799, 0.792, 0.6317], ["O", 0.6628, 0.0414, 0.9694], ["O", 0.5473, 0.3216, 0.9156], ["N", 0.6699, 0.0661, 0.7151], ["O", 0.284, 0.6268, 0.7277], ["O", 0.2786, 0.4906, 0.8244], ["O", 0.878, 0.571, 0.6765], ["Si", 0.594, 0.2389, 0.9365], ["O", 0.4879, 0.9499, 0.8567], ["Si", 0.4913, 0.2913, 0.8421], ["Si", 0.1781, 0.652, 0.643], ["Si", 0.3478, 0.7988, 0.8612], ["O", 0.6783, 0.9194, 0.7666], ["O", 0.1322, 0.8875, 0.7199], ["Si", 0.6443, 0.8278, 0.7954], ["Ti", 0.6914, 0.3595, 0.7853], ["O", 0.0112, 0.531, 0.6326], ["O", 0.9521, 0.848, 0.6835], ["O", 0.1395, 0.1243, 0.7015], ["O", 0.3606, 0.3169, 0.7298], ["O", 0.8216, 0.413, 0.8581], ["O", 0.0902, 0.1599, 0.924], ["Si", 0.9072, 0.6096, 0.7517], ["Si", 0.2056, 0.6598, 0.7525], ["N", 0.7666, 0.1104, 0.6323], ["Si", 0.6473, 0.9801, 0.8515], ["Si", 0.9542, 0.1549, 0.9383], ["O", 0.2161, 0.5935, 0.7819], ["N", 0.8581, 0.6761, 0.8415], ["O", 0.6876, 0.8106, 0.9631], ["O", 0.2267, 0.3636, 0.963]]}, "definitions": "The barrier for holes is the channel's valence edge less the insulator's, and that for electrons is the insulator's conduction edge less the channel's. By our own rule, the glass's valence edge passes over one filled level for every 20 anions, which in oxides usually puts it 0.2 to 0.7 eV under the highest, and with nitrogen can put it further. Its conduction edge passes over up to as many empty levels that are spread over fewer than ten atoms.", "run_times": ["r²SCAN and HSE06 on the channel's crystal (4 atoms): 11 s on 16 vCPUs (Intel Xeon).", "melt, quench and vibrations of the glass with PET-MAD, 6 runs (116 atoms): 2,760 to 3,113 s each on 4 vCPUs (AMD EPYC).", "r²SCAN relaxation of the glass in the DFT code, 6 runs (116 atoms): 142 to 260 s each on 16 vCPUs (AMD EPYC).", "levels of the glass in the DFT code, once with HSE06 and twice with dielectric-dependent PBE0, 6 runs (116 atoms): 180 to 379 s each on 16 vCPUs (AMD EPYC, Intel Xeon).", "melt and quench of the insulator on the channel with PET-MAD, 10 runs (296 atoms): 544 to 1,704 s each on 16 vCPUs (AMD EPYC, Intel Xeon).", "r²SCAN relaxation of the stack in the DFT code, 10 runs (386 atoms): 368 to 1,121 s each on 16 vCPUs (AMD EPYC, Intel Xeon)."]}